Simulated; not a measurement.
{"formula": "SrCaPt8B2", "space_group": "P6/mmm", "property": "Bader charges", "method": {"name": "r²SCAN, with Bader's analysis of the density", "program": "our DFT code", "known_error": "In our tests on over 100 crystals, our DFT code's and VASP's mean charges of an element differed by 0.01 e in the median, and by about 0.3 e at most, in perchlorates, where our DFT code's match a calculation with all the electrons."}, "notes": ["A Bader charge is not an oxidation state: in a salt it's usually smaller, and in an alloy it also counts how the atoms share the space.", "Our own script averages the atoms' charges, and gives any maximum of the density on a bond between two like atoms of a non-metal or metalloid to those atoms.", "Electrons between the atoms, as in an electride, count as an atom's unless the density has a maximum there.", "The values leave out spin–orbit coupling."], "values": {"mean_charges_e": {"Sr": 1.46, "Ca": 1.47, "Pt": -0.46, "B": 0.37}, "mean_basin_volumes_Å3": {"Sr": 17.4, "Ca": 12.4, "Pt": 19.4, "B": 6.1}}, "structure": {"cell": {"a": 5.5, "c": 7.531}, "sites": [["Sr", "1a", 0, 0, 0], ["Ca", "1b", 0, 0, 0.5], ["Pt", "2c", "1/3", "2/3", 0], ["Pt", "6i", 0.5, 0, 0.303], ["B", "2d", "1/3", "2/3", 0.5]], "relaxed_in": "r²SCAN", "starting_structure": "a calculated one, made by putting other elements into a structure from the Materials Project or the Crystallography Open Database and relaxing it with the learned potential PET-OMat"}, "ground_state": {"method": "r²SCAN", "program": "our DFT code", "energy_above_hull_meV_per_atom": 0, "magnetic_order": "none"}, "run_times": {"this_property": ["Our DFT code, r²SCAN single point with Bader charges (12 atoms, 567 k-points): 51 s on 4 vCPUs (Intel Xeon)."]}}